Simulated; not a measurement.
{"material": "amorphous SiO₂/largely crystalline HfO₂ with an oxide layer of 50% Ac and 50% P", "family": "dipole layers between amorphous silica and largely crystalline hafnia", "design": {"dopant": "P", "codopant": "Ac", "share": 50}, "added_cations_1e14_per_cm2": {"Ac": 3.63, "P": 3.63}, "method": "Learned potentials made this structure. NEP89 quenched the two films, and PET-MAD relaxed them, and then, with every mass set to 25 u, melted the middle of the stack at 5000 K, held it at 3200 K for 4.5 ps, cooled it to 1400 K in 9 ps and then to 100 K, and relaxed it. r²SCAN at 500 eV (PAW, Γ point, dipole correction) then relaxed it for up to 12 steps, towards 0.12 eV/Å. Atoms tagged 0 stayed where the potentials put them, and those tagged 2 moved as one body. The undoped stacks' and crystalline oxides' values were calculated beforehand in the DFT code, with the same PAW files. A threshold shift is the vacuum step of a blank, which is the same stack with a layer of HfO₂, less this stack's. In trials with P alone, no chain of bonds joined the silica to the hafnia in 3 of 16 cells. The shift of such a cell is that of two separate faces with the oxide between them, and not of a bonded gate stack.", "check_against_measurements": "This method missed its check: for six elements, differences between mean shifts were 0.32 V off, where 0.25 was allowed and predicting no change gives 0.44. That supports a large change's direction, and not its size. The other quantities are unchecked. No measured shift was compared for Ac. No measured shift was compared for P.", "limits": "There is no silicon channel, gate metal or fixed charge, and the layer was put at the interface by hand. The potentials have no explicit long-range electrostatics. PET-MAD's energies favour large dipoles more than r²SCAN's do, so it probably exaggerates differences between layers. The slab's free faces can set its gap. The melt's height is fixed by an assumed volume for each oxide, which the added thickness mostly repeats.", "note": "This is one small glass. Its step scatters from glass to glass by 0.6 to 1.2 V, depending on the layer, so only the mean of many is a prediction. A state's shares are as the DFT code divides it among the atoms, and another division would give other shares.", "zero_of_the_shifts": "The blank only adds HfO₂ to HfO₂, which should shift nothing, yet its vacuum step lies 0.26 ± 0.05 V from that of the stack with no layer, for an unknown cause. So the zero of these shifts is unsure by about that much, and those from the blank were mostly more negative than the measured ones.", "threshold_shift_of_all_cells_V": {"mean": -0.328, "standard_error": 0.091, "cells": 127, "mean_from_the_stack_with_no_layer": -0.067}, "r2SCAN": {"vacuum_step_hafnia_less_silica_eV": -0.041, "slab_gap_eV": 4.06, "highest_filled_state_shares": {"Si": 0.0, "O": 0.95, "Hf": 0.05, "Ac": 0.0, "P": 0.0}, "lowest_empty_state_shares": {"Si": 0.17, "O": 0.71, "Hf": 0.04, "Ac": 0.06, "P": 0.02}, "threshold_shift_V": -1.364, "largest_force_left_eV_per_angstrom": 0.078, "dopants": {"Ac": {"effective_coordination_number": 5.53, "oxygen_bond_angstrom": 2.529, "share_of_its_oxygens_on_Si": 0.1, "share_of_its_oxygens_on_Hf": 0.57}, "P": {"effective_coordination_number": 3.88, "oxygen_bond_angstrom": 1.542, "share_of_its_oxygens_on_Si": 0.13, "share_of_its_oxygens_on_Hf": 0.33}}, "Si_O_Si_bridges": 45, "oxygens_on_one_Si": 6, "O_O_bonds": 0}, "structure_from_the_learned_potentials": {"cell_angstrom": [10.5, 10.5, 30.0], "elements": "Si O Si O O Si Si O Si O O O O Si O Si O O O O Si O Si O O Si Si Si O O O O Si O O Si O O O Si O O O Si O Si O O O O O O O Si Si O O O O O O O Si Si Si O Si O O Si O O O Hf O O O Hf Hf O Hf O O O O O O O O O O Hf O O O Hf O O O Hf O O O O O Hf O O O Hf O Hf O Hf Hf O Hf O O O O O Hf Hf O Hf Hf O O O Hf O Hf Hf O O Hf O O O Hf O Hf Hf Ac O P O Ac O O O O Ac P O Ac P O O O O O O O O O P", "tags": "000011000110111111111010000111101010110101001101010011001110000000001100122111212212122122211111112122112221221221221211122211112212211221222111111111111111111111111111", "positions_angstrom": [[4.75, 7.036, 8.576], [2.42, 5.132, 5.83], [0.911, 1.338, 6.095], [9.968, 1.146, 5.326], [8.25, 1.285, 11.913], [7.637, 6.006, 9.073], [4.015, 5.354, 6.208], [6.361, 6.863, 8.786], [9.177, 10.267, 5.759], [0.166, 8.184, 10.164], [4.041, 10.48, 13.775], [8.077, 5.046, 7.929], [2.901, 3.595, 13.202], [2.64, 4.822, 12.072], [7.376, 5.251, 10.483], [9.095, 8.014, 10.455], [6.178, 2.789, 12.342], [4.474, 6.753, 14.573], [6.715, 1.516, 9.881], [2.194, 8.975, 9.031], [1.491, 4.702, 9.336], [4.184, 5.686, 7.817], [3.617, 9.41, 9.69], [8.884, 2.545, 8.041], [4.571, 6.675, 5.42], [6.017, 2.934, 6.183], [1.333, 4.062, 6.424], [6.657, 1.52, 11.519], [5.147, 8.267, 12.617], [6.468, 5.937, 12.911], [4.502, 0.233, 9.148], [9.097, 10.41, 7.399], [10.377, 4.402, 11.768], [2.568, 8.235, 5.439], [2.601, 4.345, 10.505], [8.727, 3.839, 7.068], [8.39, 9.451, 10.597], [5.886, 0.168, 11.959], [7.56, 3.459, 5.978], [4.952, 6.721, 13.077], [10.188, 4.301, 6.431], [9.517, 7.793, 20.718], [1.618, 2.688, 5.589], [0.97, 7.788, 8.792], [1.492, 6.271, 8.926], [9.237, 0.211, 11.144], [4.386, 8.223, 7.516], [0.134, 2.887, 12.201], [6.209, 0.022, 7.435], [9.883, 0.889, 9.844], [0.701, 8.116, 7.257], [10.209, 9.089, 5.239], [0.032, 4.491, 10.129], [4.626, 9.778, 12.361], [6.171, 10.5, 5.805], [0.667, 1.459, 7.695], [8.77, 7.14, 9.149], [3.861, 5.859, 12.21], [4.302, 7.867, 9.896], [5.818, 1.536, 5.344], [7.659, 10.104, 5.229], [1.819, 3.884, 7.945], [4.148, 8.184, 5.893], [5.887, 1.155, 8.545], [1.2, 8.951, 5.953], [4.926, 4.071, 5.791], [9.696, 1.158, 8.285], [5.078, 9.391, 5.304], [8.923, 4.796, 12.476], [7.779, 5.836, 11.925], [1.77, 10.483, 5.965], [5.759, 2.565, 7.754], [4.254, 4.201, 20.974], [4.35, 2.439, 24.346], [0.35, 9.443, 22.758], [6.787, 4.264, 21.106], [2.233, 7.6, 17.331], [5.405, 9.35, 20.481], [7.016, 7.689, 23.244], [3.931, 5.958, 19.014], [4.352, 5.938, 24.345], [3.207, 0.69, 24.768], [8.839, 2.402, 14.646], [5.649, 7.688, 24.716], [1.573, 9.31, 19.276], [0.352, 5.941, 22.758], [5.6, 9.442, 22.76], [1.478, 7.574, 21.141], [0.397, 4.189, 24.713], [8.126, 2.439, 22.955], [8.128, 5.94, 22.953], [2.695, 7.62, 19.511], [4.027, 2.72, 18.945], [10.243, 10.425, 12.365], [1.383, 2.851, 18.903], [5.367, 5.938, 20.624], [5.776, 5.312, 16.32], [1.54, 4.173, 21.143], [8.456, 4.19, 24.766], [0.187, 9.577, 20.666], [5.597, 2.44, 22.759], [3.208, 7.69, 24.767], [4.308, 0.567, 20.407], [1.476, 0.796, 21.015], [0.347, 2.438, 22.755], [9.602, 2.438, 24.343], [3.206, 4.19, 24.771], [9.26, 2.421, 19.065], [5.648, 4.188, 24.716], [9.604, 9.438, 24.346], [6.728, 0.624, 21.132], [9.601, 5.938, 24.343], [0.4, 0.69, 24.715], [0.014, 5.962, 20.699], [1.765, 4.19, 23.242], [2.878, 9.44, 22.956], [5.272, 2.359, 20.581], [5.6, 5.939, 22.759], [6.805, 7.519, 20.65], [6.762, 2.369, 19.219], [9.516, 4.15, 20.974], [8.458, 0.691, 24.77], [4.352, 9.44, 24.345], [7.015, 0.69, 23.245], [9.059, 5.826, 19.134], [8.054, 0.746, 19.596], [8.346, 7.971, 19.079], [9.36, 9.736, 19.038], [2.875, 2.44, 22.957], [2.879, 5.938, 22.956], [8.069, 4.018, 19.572], [5.648, 0.691, 24.717], [1.764, 0.689, 23.241], [2.816, 4.223, 19.543], [4.228, 7.652, 20.953], [8.127, 9.44, 22.962], [1.767, 7.689, 23.242], [4.204, 8.917, 18.77], [8.458, 7.687, 24.77], [0.399, 7.691, 24.714], [7.014, 4.189, 23.242], [9.458, 0.771, 21.023], [10.154, 1.568, 13.511], [0.23, 2.448, 20.618], [0.115, 5.208, 17.036], [3.435, 9.81, 11.294], [2.432, 2.948, 14.554], [4.082, 10.475, 16.244], [2.752, 0.692, 18.477], [3.783, 2.233, 15.054], [5.953, 1.166, 15.011], [8.085, 4.673, 16.953], [8.58, 7.229, 11.78], [6.807, 3.433, 14.498], [4.509, 0.768, 15.035], [6.456, 5.224, 18.772], [4.564, 7.795, 16.615], [0.83, 8.107, 16.674], [0.954, 9.559, 16.364], [6.884, 9.549, 19.028], [1.342, 5.804, 19.124], [1.485, 1.773, 14.348], [10.18, 7.658, 17.662], [1.11, 5.312, 12.382], [1.948, 3.924, 15.57], [0.66, 7.043, 15.56], [7.185, 7.105, 17.369], [6.877, 5.58, 17.316]]}, "structure_after_r2SCAN": {"cell_angstrom": [10.5, 10.5, 30.0], "elements": "Si O Si O O Si Si O Si O O O O Si O Si O O O O Si O Si O O Si Si Si O O O O Si O O Si O O O Si O O O Si O Si O O O O O O O Si Si O O O O O O O Si Si Si O Si O O Si O O O Hf O O O Hf Hf O Hf O O O O O O O O O O Hf O O O Hf O O O Hf O O O O O Hf O O O Hf O Hf O Hf Hf O Hf O O O O O Hf Hf O Hf Hf O O O Hf O Hf Hf O O Hf O O O Hf O Hf Hf Ac O P O Ac O O O O Ac P O Ac P O O O O O O O O O P", "tags": "000011000110111111111010000111101010110101001101010011001110000000001100122111212212122122211111112122112221221221221211122211112212211221222111111111111111111111111111", "positions_angstrom": [[4.75, 7.036, 8.576], [2.42, 5.132, 5.83], [0.911, 1.338, 6.095], [9.968, 1.146, 5.326], [8.284, 1.245, 11.892], [7.649, 6.009, 9.084], [4.015, 5.354, 6.208], [6.361, 6.863, 8.786], [9.177, 10.267, 5.759], [0.195, 8.192, 10.156], [4.362, 10.14, 13.778], [8.077, 5.046, 7.929], [3.291, 3.356, 13.016], [2.916, 4.665, 12.03], [7.498, 5.218, 10.483], [9.146, 7.973, 10.497], [6.231, 2.708, 12.318], [4.783, 6.707, 14.52], [6.758, 1.5, 9.837], [2.195, 8.993, 9.019], [1.6, 4.702, 9.347], [4.184, 5.686, 7.817], [3.618, 9.399, 9.701], [8.884, 2.545, 8.041], [4.571, 6.675, 5.42], [6.017, 2.934, 6.183], [1.333, 4.062, 6.424], [6.705, 1.459, 11.48], [5.401, 8.078, 12.394], [6.718, 5.795, 12.932], [4.493, 0.228, 9.142], [9.097, 10.41, 7.399], [10.618, 4.223, 11.812], [2.568, 8.235, 5.439], [2.793, 4.342, 10.419], [8.727, 3.839, 7.068], [8.404, 9.381, 10.662], [5.985, 0.051, 11.812], [7.56, 3.459, 5.978], [5.218, 6.586, 13.024], [10.188, 4.301, 6.431], [10.057, 7.159, 20.669], [1.618, 2.688, 5.589], [0.97, 7.788, 8.792], [1.508, 6.272, 8.926], [9.254, 0.169, 11.161], [4.386, 8.223, 7.516], [0.378, 2.691, 12.185], [6.209, 0.022, 7.435], [9.867, 0.834, 9.829], [0.701, 8.116, 7.257], [10.209, 9.089, 5.239], [0.198, 4.411, 10.18], [4.813, 9.583, 12.281], [6.171, 10.5, 5.805], [0.667, 1.459, 7.695], [8.777, 7.144, 9.169], [4.114, 5.714, 12.182], [4.265, 7.836, 9.878], [5.818, 1.536, 5.344], [7.659, 10.104, 5.229], [1.819, 3.884, 7.945], [4.148, 8.184, 5.893], [5.887, 1.155, 8.545], [1.2, 8.951, 5.953], [4.926, 4.071, 5.791], [9.696, 1.158, 8.285], [5.078, 9.391, 5.304], [9.142, 4.632, 12.457], [7.999, 5.697, 11.938], [1.77, 10.483, 5.965], [5.759, 2.565, 7.754], [4.774, 3.606, 20.933], [4.898, 1.806, 24.284], [0.898, 8.81, 22.696], [7.312, 3.634, 21.032], [2.758, 7.035, 17.261], [5.921, 8.765, 20.441], [7.564, 7.056, 23.182], [4.473, 5.363, 18.972], [4.9, 5.304, 24.283], [3.755, 0.056, 24.706], [9.42, 2.124, 14.668], [6.197, 7.054, 24.654], [2.057, 8.666, 19.255], [0.9, 5.308, 22.696], [6.148, 8.808, 22.698], [2.024, 6.902, 21.095], [0.945, 3.556, 24.651], [8.674, 1.806, 22.893], [8.676, 5.306, 22.891], [3.203, 7.01, 19.454], [4.567, 2.138, 18.896], [10.324, 10.299, 12.297], [1.902, 2.263, 18.858], [5.884, 5.335, 20.569], [6.242, 4.858, 16.22], [2.068, 3.562, 21.083], [9.004, 3.556, 24.704], [0.684, 8.97, 20.624], [6.145, 1.807, 22.697], [3.756, 7.057, 24.705], [4.844, -0.02, 20.396], [1.996, 0.184, 20.944], [0.895, 1.805, 22.693], [10.149, 1.805, 24.28], [3.753, 3.557, 24.709], [9.777, 1.807, 19.006], [6.195, 3.555, 24.653], [10.152, 8.805, 24.284], [7.274, -0.001, 21.073], [10.149, 5.305, 24.281], [0.948, 0.057, 24.653], [0.555, 5.33, 20.636], [2.313, 3.556, 23.18], [3.426, 8.807, 22.894], [5.801, 1.768, 20.516], [6.148, 5.306, 22.696], [7.345, 6.886, 20.595], [7.28, 1.755, 19.144], [10.032, 3.533, 20.918], [9.006, 0.058, 24.708], [4.9, 8.806, 24.283], [7.563, 0.056, 23.182], [9.588, 5.205, 19.049], [8.571, 0.134, 19.531], [8.872, 7.35, 19.049], [9.858, 9.115, 19.009], [3.423, 1.807, 22.895], [3.427, 5.305, 22.894], [8.597, 3.401, 19.509], [6.196, 0.058, 24.655], [2.312, 0.055, 23.179], [3.355, 3.625, 19.486], [4.761, 7.048, 20.9], [8.675, 8.806, 22.9], [2.314, 7.056, 23.18], [4.677, 8.38, 18.763], [9.006, 7.053, 24.708], [0.947, 7.057, 24.652], [7.562, 3.556, 23.18], [9.975, 0.17, 20.962], [10.677, 1.316, 13.522], [0.754, 1.841, 20.553], [0.635, 4.738, 16.932], [3.523, 9.717, 11.323], [2.996, 2.675, 14.397], [4.596, 10.275, 16.217], [3.221, 0.105, 18.464], [4.376, 1.983, 14.83], [6.461, 0.742, 14.788], [8.554, 4.152, 16.769], [8.789, 7.101, 11.811], [7.268, 3.088, 14.461], [4.998, 0.456, 14.941], [6.976, 4.584, 18.664], [5.207, 7.409, 16.65], [1.372, 7.619, 16.646], [1.509, 9.09, 16.43], [7.376, 8.926, 18.96], [1.873, 5.2, 19.055], [2.061, 1.485, 14.198], [10.726, 7.12, 17.635], [1.379, 5.08, 12.438], [2.544, 3.626, 15.444], [1.115, 6.659, 15.468], [7.69, 6.542, 17.345], [7.367, 5.025, 17.231]]}, "run_times": ["melt and quench of 2 cells with the learned potential PET-MAD, 64 runs (168 atoms): 2,144 to 7,727 s each on 4 vCPUs (AMD EPYC, Intel Xeon).", "r²SCAN relaxation, 127 runs (168 atoms): 392 to 2,006 s each on 16 vCPUs (AMD EPYC, Intel Xeon).", "HSE06 single point, 4 runs (168 atoms): 931 to 1,715 s each on 16 vCPUs (AMD EPYC, Intel Xeon)."]}